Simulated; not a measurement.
{"formula": "Nb4SnB2As", "space_group": "P-6m2", "property": "Bader charges", "method": {"name": "r²SCAN, with Bader's analysis of the density", "program": "our DFT code", "known_error": "In our tests on over 100 crystals, our DFT code's and VASP's mean charges of an element differed by 0.01 e in the median, and by about 0.3 e at most, in perchlorates, where our DFT code's match a calculation with all the electrons."}, "notes": ["Sites are numbered by element in the order of the structure's list, and are given only where an element's atoms differ by 0.05 e or more.", "A Bader charge is not an oxidation state: in a salt it's usually smaller, and in an alloy it also counts how the atoms share the space.", "Our own script averages the atoms' charges, and gives any maximum of the density on a bond between two like atoms of a non-metal or metalloid to those atoms.", "Electrons between the atoms, as in an electride, count as an atom's unless the density has a maximum there.", "The values leave out spin–orbit coupling.", "The remaining notes are on the crystal's structure and ground state.", "r²SCAN puts grey tin, the reference for Sn, about 0.1 eV per atom too far below white tin, the metal (against the real difference in Mehl et al., arXiv:2010.07168). So a metal's formation energy can be about 0.1 eV too high for each Sn atom, as our fit to measured intermetallics also finds, with a wide scatter. That changes its energy above the hull only where elemental Sn is a competing phase."], "values": {"mean_charges_e": {"Nb": 1.23, "Sn": -0.63, "B": -1.61, "As": -1.08}, "charges_of_unlike_sites_e": {"Nb1": 1.34, "Nb2": 1.12}, "mean_basin_volumes_Å3": {"Nb": 13.9, "Sn": 24.7, "B": 12.7, "As": 19.9}}, "structure": {"cell": {"a": 3.352, "c": 12.902}, "sites": [["Nb", "2g", 0, 0, 0.3606], ["Nb", "2h", "1/3", "2/3", 0.1737], ["Sn", "1a", 0, 0, 0], ["B", "2i", "2/3", "1/3", 0.2651], ["As", "1d", "1/3", "2/3", 0.5]], "relaxed_in": "r²SCAN", "starting_structure": "a calculated one from the Open Quantum Materials Database"}, "ground_state": {"method": "r²SCAN", "program": "our DFT code", "energy_above_hull_meV_per_atom": 42, "magnetic_order": "none"}, "run_times": {"this_property": ["Our DFT code, r²SCAN single point with Bader charges (8 atoms, 900 k-points): 23 s on 4 vCPUs (AMD EPYC)."]}}